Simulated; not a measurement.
{"material": "amorphous Ge₁₉As₁₇S₃₃Se₃₁", "family": "infrared chalcogenide glasses", "design": {"base": "S", "second": "Ge", "second_percent": 19, "third": "Se", "third_percent": 31, "fourth": "As", "fourth_percent": 17}, "nominal_atomic_percent": {"As": 17.0, "Ge": 19.0, "S": 33.0, "Se": 31.0}, "method": "One cell of this glass, which learned potentials quenched from the melt and DFT then relaxed. One cell's values scatter about the glass's. The melts were cooled under a load, which was chosen to bring six trial glasses near their measured densities. So fast a quench leaves more disorder than a real glass has, and the composition may really crystallise or unmix. VASP then calculated the cells in r²SCAN+rVV10 at one k-point, without spin. A cell counts as relaxed if no force is over 0.15 eV/Å. A learned potential proposes how the ions follow a strain or a field, and directions in which it slides are pinned. That can leave one cell's modulus a fifth too high. The moduli are Voigt's averages, an upper bound. Neighbours are counted within 0.4 Å of the sum of their covalent radii but not across four-membered rings, and their means are over the atoms. The mean bond length averages each kind of bond's median. The formation energy is from the elements' crystals and molecules, whose runs had their own cutoff and k-meshes, with no correction. The electrons' responses are plain r²SCAN's. The spectrum is of independent electrons on a finer mesh, with the empty bands raised by HSE06's shift. Tauc's line is fitted where α is 100,000 to 400,000 per cm. The index is at 1550 nm, from that spectrum alone. The index leaves out the defects' absorption, below the Tauc gap or under 0.25 eV in r²SCAN. A nearly gapless cell's index can be a fifth from the others'.", "check_against_measurements": {"summary": "Against measurements on chalcogenide films and glasses, this method's mean error, and its root-mean-square error in a change, were: density 3% low and 4% (32 cases, and 1 with no value); Young's modulus 14% low and 20% (32 cases); index 7% high and 11% (18 cases); dielectric constant κ 4% high and 24% (8 cases, and 2 with no value); Tauc gap 22% low and 29% (27 cases). Over amorphous materials of all sorts, they were 1% high and 2% for 50 bond lengths, and 1% high and 13% for 53 coordination numbers. Between like materials the Tauc gap did no better than predicting no change. There were too few cases to judge dielectric constant κ. No formation energy or thermal conductivity was compared.", "properties": {"density": {"bar": "met", "least_change_taken_as_resolved": "10%"}, "Young's modulus": {"bar": "missed, with an error in a change of 20%, against a bar of 13% and 44% for predicting no change", "least_change_taken_as_resolved": "22%"}, "refractive index": {"bar": "missed, with an error in a change of 11%, against a bar of 3.5% and 22% for predicting no change", "least_change_taken_as_resolved": "13%"}, "mean bond length": {"bar": "missed, with an error in a change of 2.7% among films, against a bar of 2% and 22% for predicting no change", "least_change_taken_as_resolved": "4%"}, "mean coordination number": {"bar": "missed, with an error in a change of 13% (15% among films), against a bar of 10% and 69% for predicting no change", "least_change_taken_as_resolved": "17%"}}, "failed": {"Tauc gap, between like materials": "an error in a change of 29%, against a bar of 9% and 24% for predicting no change"}}, "atoms_in_the_cell": {"As": 18, "Ge": 20, "S": 34, "Se": 32}, "density_g_per_cm3": 3.58, "youngs_modulus_gpa": 15.352, "mean_coordination": 2.538, "mean_bond_length_angstrom": 2.326, "formation_energy_ev_per_atom": -0.177, "static_dielectric_constant": 8.505, "refractive_index": 2.39, "tauc_gap_ev": 2.0, "bulk_modulus_gpa": 12.108, "shear_modulus_gpa": 5.956, "electronic_dielectric_constant": 5.672, "hse06_gap_between_levels_at_gamma_ev": 1.362, "failures": [], "structure_from_the_learned_potential": {"cubic_cell_side_angstrom": 14.327, "positions_angstrom": {"As": [[13.682, 7.779, 2.733], [11.998, 0.484, 9.589], [3.462, 7.388, 8.895], [4.021, 12.608, 13.454], [13.815, 3.323, 10.01], [12.44, 11.464, 11.151], [9.873, 8.391, 10.634], [2.995, 3.861, 7.634], [3.18, 1.105, 5.074], [4.813, 12.913, 3.86], [8.449, 10.378, 7.477], [6.569, 4.972, 12.756], [0.207, 10.997, 6.048], [3.956, 2.608, 10.934], [4.926, 9.665, 5.257], [2.615, 9.137, 14.238], [12.553, 13.526, 1.127], [10.579, 8.369, 14.266]], "Ge": [[12.91, 7.701, 12.424], [8.81, 5.255, 2.674], [0.992, 2.459, 13.276], [10.417, 0.176, 13.372], [4.299, 10.799, 11.751], [11.519, 3.023, 7.527], [1.446, 10.915, 9.417], [7.262, 3.029, 1.391], [12.479, 10.961, 3.504], [7.04, 13.931, 14.17], [0.619, 5.592, 0.276], [7.924, 1.14, 11.1], [6.073, 2.185, 8.333], [7.0, 7.743, 4.255], [7.78, 13.404, 7.925], [12.34, 8.41, 5.835], [5.701, 8.061, 12.907], [14.092, 2.767, 2.175], [9.809, 5.816, 5.854], [14.309, 2.461, 5.147]], "S": [[9.645, 1.949, 12.299], [5.785, 12.226, 0.508], [7.856, 7.238, 2.281], [2.836, 9.138, 12.0], [4.361, 1.086, 9.255], [9.371, 12.348, 6.771], [11.082, 0.908, 1.04], [9.575, 9.503, 12.584], [12.866, 10.009, 7.256], [4.788, 7.592, 4.318], [13.163, 12.494, 4.954], [1.308, 3.47, 3.64], [2.218, 4.114, 14.155], [11.402, 0.808, 7.391], [0.562, 1.215, 0.775], [14.031, 7.27, 4.937], [14.147, 1.159, 9.41], [11.204, 6.46, 13.178], [1.124, 0.81, 6.035], [7.583, 6.923, 13.337], [4.776, 8.766, 0.506], [2.661, 4.126, 9.883], [6.161, 0.675, 12.419], [7.124, 9.943, 4.569], [6.278, 9.789, 11.609], [8.746, 13.781, 9.939], [7.72, 6.58, 6.022], [11.564, 3.655, 9.658], [11.096, 9.319, 4.202], [7.428, 2.958, 9.947], [7.378, 0.814, 1.679], [0.347, 11.349, 11.378], [7.16, 0.918, 6.844], [12.156, 12.589, 9.204]], "Se": [[9.408, 3.65, 6.697], [10.994, 11.847, 1.879], [10.87, 5.606, 3.769], [0.203, 10.04, 2.747], [9.269, 4.113, 0.651], [3.714, 10.822, 3.451], [7.307, 3.72, 3.668], [12.959, 4.532, 1.075], [2.453, 6.069, 7.004], [11.156, 7.037, 7.354], [13.226, 3.059, 12.35], [8.942, 12.709, 13.461], [5.302, 8.411, 8.088], [2.299, 11.534, 0.319], [4.648, 6.17, 11.923], [6.361, 11.495, 8.068], [3.957, 13.406, 6.089], [12.596, 1.711, 3.67], [12.81, 9.373, 14.072], [5.394, 4.161, 7.288], [1.329, 8.706, 8.591], [9.453, 10.531, 9.724], [2.354, 1.069, 11.95], [1.484, 6.833, 2.1], [3.202, 0.079, 2.864], [5.415, 4.047, 0.37], [13.457, 4.091, 6.635], [12.586, 13.593, 12.852], [0.845, 12.526, 7.774], [0.606, 6.532, 12.408], [3.593, 11.861, 9.766], [12.367, 8.51, 10.283]]}}, "structure_relaxed_by_dft": {"cubic_cell_side_angstrom": 14.386, "positions_angstrom": {"As": [[13.767, 7.725, 2.7], [12.036, 0.376, 9.613], [3.504, 7.46, 9.036], [3.929, 12.727, 13.559], [13.927, 3.181, 10.049], [12.485, 11.438, 11.191], [9.982, 8.493, 10.863], [2.947, 3.874, 7.81], [3.181, 1.083, 5.088], [4.869, 12.853, 3.926], [8.448, 10.36, 7.647], [6.887, 5.264, 12.667], [0.193, 10.997, 6.046], [3.993, 2.539, 11.046], [4.742, 9.608, 5.434], [2.582, 9.206, 14.277], [12.614, 13.539, 1.024], [10.896, 8.548, 0.025]], "Ge": [[13.12, 7.809, 12.41], [8.785, 5.416, 2.641], [1.007, 2.447, 13.315], [10.355, 0.177, 13.463], [4.261, 10.96, 11.826], [11.58, 2.965, 7.557], [1.436, 11.01, 9.427], [7.314, 3.143, 1.227], [12.562, 10.937, 3.438], [6.994, 13.996, 14.212], [0.68, 5.585, 0.198], [7.872, 1.131, 11.157], [6.04, 2.146, 8.354], [6.966, 7.782, 4.385], [7.781, 13.411, 8.028], [12.369, 8.379, 5.766], [5.764, 8.256, 13.017], [14.177, 2.788, 2.161], [9.824, 5.775, 5.871], [14.36, 2.416, 5.131]], "S": [[9.538, 1.962, 12.427], [5.702, 12.34, 0.565], [7.95, 7.49, 2.42], [2.856, 9.227, 12.059], [4.296, 1.085, 9.279], [9.366, 12.319, 6.891], [11.128, 0.865, 1.052], [9.827, 9.697, 12.764], [12.851, 10.011, 7.183], [4.757, 7.537, 4.431], [13.244, 12.491, 4.875], [1.319, 3.474, 3.661], [2.29, 4.114, 14.108], [11.405, 0.74, 7.428], [0.616, 1.222, 0.777], [14.063, 7.197, 4.902], [14.196, 1.032, 9.383], [11.389, 6.643, 13.248], [1.089, 0.72, 5.977], [7.672, 7.197, 13.544], [4.732, 8.813, 0.551], [2.876, 4.25, 10.058], [6.08, 0.511, 12.383], [6.977, 9.95, 4.891], [6.311, 10.055, 11.796], [8.801, 13.872, 10.012], [7.682, 6.412, 6.008], [11.688, 3.598, 9.695], [11.166, 9.276, 4.089], [7.319, 2.96, 10.028], [7.471, 0.934, 1.568], [0.338, 11.481, 11.386], [7.206, 0.879, 6.93], [12.08, 12.534, 9.229]], "Se": [[9.46, 3.615, 6.756], [11.09, 11.793, 1.773], [10.86, 5.574, 3.765], [0.245, 9.988, 2.797], [9.31, 4.323, 0.589], [3.684, 10.806, 3.539], [7.184, 3.894, 3.492], [13.069, 4.564, 1.029], [2.395, 6.085, 7.195], [11.149, 7.076, 7.323], [13.294, 3.011, 12.396], [8.898, 12.742, 13.561], [5.4, 8.335, 8.202], [2.231, 11.592, 0.338], [4.883, 6.381, 11.858], [6.359, 11.497, 8.212], [4.038, 13.503, 6.15], [12.646, 1.728, 3.624], [13.144, 9.482, 14.073], [5.333, 4.075, 7.242], [1.355, 8.818, 8.591], [9.39, 10.587, 9.924], [2.256, 1.032, 11.915], [1.53, 6.803, 2.051], [3.361, 0.048, 2.894], [5.575, 4.055, 14.339], [13.518, 4.022, 6.658], [12.514, 13.672, 12.874], [0.78, 12.569, 7.769], [0.669, 6.503, 12.365], [3.566, 11.997, 9.801], [12.454, 8.671, 10.289]]}}, "run_times": ["melt and quench on a learned NEP in LAMMPS, and an anneal on PET-MAD-S 1.6, 6 runs (96 to 104 atoms): 1,356 to 1,738 s each on 4 vCPUs (AMD EPYC).", "r²SCAN+rVV10 relaxation in VASP, 6 runs (96 to 104 atoms): 389 to 1,231 s each on 16 vCPUs (AMD EPYC, Intel Xeon).", "r²SCAN response to a field in VASP, 4 runs (96 to 104 atoms): 841 to 5,105 s each on 16 vCPUs (AMD EPYC, Intel Xeon).", "r²SCAN+rVV10 force constants in VASP, 4 runs (96 to 104 atoms): 438 to 1,805 s each on 16 vCPUs (AMD EPYC, Intel Xeon).", "r²SCAN+rVV10 elastic constants in VASP, 6 runs (96 to 104 atoms): 762 to 1,788 s each on 16 vCPUs (AMD EPYC, Intel Xeon).", "HSE06 levels in VASP, 4 runs (96 to 104 atoms): 147 to 250 s each on 16 vCPUs (AMD EPYC).", "r²SCAN optical spectrum in VASP, 4 runs (96 to 104 atoms): 627 to 1,286 s each on 16 vCPUs (AMD EPYC)."]}